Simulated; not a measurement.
{"formula": "Nd3AlC", "space_group": "Pm-3m", "property": "optical response and colour of a metal", "method": {"name": "r²SCAN", "program": "our DFT code", "known_error": "In our tests on 21 metals, its reflectance near 633 nm missed the measured one by 4 percentage points in the median, but by 19 to 28 in copper, TiN and AuAl₂, and in an earlier test by 38 in VN."}, "notes": ["The spectrum is that of independent particles, without local fields or spin–orbit coupling. The free electrons' damping isn't calculated, but taken as 0.1 eV. The transitions between bands are smeared by 0.1 eV, and their lifetimes, which would smooth peaks and dips, are left out.", "A reflectance is a flat surface's at normal incidence, and the colour is that of its mirror reflection in daylight. They and ε are means over polarisations. The film is free-standing and has that mean ε, and the sunlight is AM1.5G. The sphere is far smaller than the wavelength, and a value for a range is a mean over photon energy.", "The 4f electrons of Nd are held in the core, so every transition from or to them is missing.", "The lowest plasmon is taken as the first energy at which ε₁ rises through zero with an ε₂ under 2, or under 5 if that zero is sharp. The strongest peak of energy loss can lie far higher.", "The remaining notes are on the crystal's structure and ground state.", "Nd is calculated as trivalent, with its 4f electrons held in the core, so their moment and levels are left out. Its PAW file is pslibrary's, regenerated with an added f projector that was set by agreement with VASP."], "values": {"unscreened_plasma_energy_of_free_electrons_eV": 1.83, "lowest_plasmon_eV": 7.26, "interband_onset_eV": null, "reflectance_percent": {"450 nm": 52, "550 nm": 50, "633 nm": 49, "650 nm": 48}, "permittivity_at_633_nm": {"ε1": 9.0, "ε2": 20}, "interband_ε2": {"0.5 eV": 30, "0.75 eV": 33, "1 eV": 21, "1.25 eV": 16, "1.5 eV": 16, "2 eV": 20, "3 eV": 12, "5 eV": 4.9}, "colour_CIELAB": {"L*": 77, "a*": -4, "b*": -2, "C*": 4}, "sunlight_absorbed_by_an_opaque_piece_percent": 50, "daylight_through_a_10_nm_film_percent": 21, "absorption_of_a_small_sphere_in_water_um2_per_um3": {"400 to 700 nm": 15, "700 to 1350 nm": 5.7}, "mean_interband_ε2_from_800_to_2500_nm": 23}, "structure": {"cell": {"a": 5.101}, "sites": [["Nd", "3c", 0, 0.5, 0.5], ["Al", "1a", 0, 0, 0], ["C", "1b", 0.5, 0.5, 0.5]], "relaxed_in": "r²SCAN", "starting_structure": "a calculated one from the Materials Project"}, "ground_state": {"method": "r²SCAN", "program": "our DFT code", "energy_above_hull_meV_per_atom": 9, "magnetic_order_without_4f_moments": "none"}, "notes_on_the_results": {"notes": ["The mean ε₁ first rises through zero at 0.35 eV, but with an ε₂ of 39 that is too damped to count as a plasmon. The lowest zero that is sharp, or has little loss, is the plasmon at 7.26 eV.", "Up to 8 eV, the mean ε₂ of the transitions between bands has local peaks of 24 at 2.4 eV, 11 at 3.6 eV, 5.1 at 6.1 eV and 4.4 at 7.6 eV. It is already over 1 at 0.3 eV, the lowest energy that is looked at, so no onset is given. A clear window, in which it stays under 1 just above the plasmon, is looked for only where the plasmon lies under 5 eV.", "Between 0.5 and 5 eV, a small sphere of it in water absorbs with its most prominent peak at 3.20 eV, where its cross-section for each volume is 40 μm² per μm³ and ε is −1.7 + 8.1i. By 5 eV that cross-section has risen further, to 110. The sphere's plasmon needs ε₁ near −3.5 and a small ε₂."]}, "run_times": {"this_property": ["Our DFT code, r²SCAN single point with independent-particle optics (5 atoms, 500 k-points, 52 empty bands): 96 s on 4 vCPUs (AMD EPYC)."]}}